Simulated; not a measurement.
{"property": "capture of carriers at a defect's level", "host": "hexagonal La₂O₃", "formula": "La2O3", "space_group": "P-3m1", "defect": "N on a site of O", "symbol": "N_O", "level": "(+1/0)", "method": "Every value is calculated by DFT, and not measured, in our plane-wave PAW DFT code. Each is under its method's name: the screened hybrid HSE06; DD-r²SCAN, which is r²SCAN with a share of 1/ε∞ = 0.225 of unscreened exact exchange; the middle-range hybrid HISS; or plain r²SCAN, whose gap is too narrow. The cell has 120 sites, on r²SCAN's lattice, with one mean-value k-point and smooth cutoffs centred on 510 eV (HSE06 and HISS) and 540 eV (DD-r²SCAN and r²SCAN). Each charge's start came from a search of many sites, shapes and spins in r²SCAN and HSE06, on an earlier build. HSE06 relaxed those starts. To find two states that a downhill path joins, one charge's structure is then given the other charge and relaxed. Each method relaxed both states at those spins, and followed each along the line through the minima, with closed shells kept unpolarised. Lower electronic states were searched for at both minima's structures, and not at the other points. The points take a looser SCF tolerance than the default, which moved a test's energy by under 0.2 meV. Where the carrier leaves its orbital on the defect, the difference of the two curves is extended as a straight line. Levels have Kumagai and Oba's correction (Phys. Rev. B 89, 195205), and count from that method's own band edges. The ions beyond the cell are added, as a second vibration that a point charge displaces, to the relaxation energies, Huang–Rhys factors, light, barriers and cross-sections. Cross-sections follow Alkauskas, Yan and Van de Walle (Phys. Rev. B 90, 075202), on each method's anharmonic curves. All take HSE06's electron–phonon coupling with the bands within 26 meV of the edge, uncorrected for the cell's charge, and a point charge's Sommerfeld factor at HSE06's harmonic mean mass. That analysis is by our own code. There is no spin–orbit coupling, dispersion term, vibrational entropy or narrowing of the gap by vibrations.", "lab_check": {"result": "This kind missed most of the marks that were set before it was compared with measurements. Only its levels passed. The figures are HSE06's, mostly for Si, Ge and GaN, and no gate oxide or silicon nitride was checked.", "levels": "Passed in HSE06 and DD-r²SCAN, and missed in the other two. 55 of 57 were found, and missed by 0.13 eV on average (10% of the gap), and by up to 0.67. DD-r²SCAN's missed by 0.13, HISS's by 0.18 and r²SCAN's by 0.28. Differences within a host missed by 0.14 eV, which is 90% of their mean size, though those over 0.2 eV had the right sign in 93% of pairs. The only three in oxides (Ga₂O₃ and ZnO) were all about 0.4 eV too shallow (34 to 71% of their depth). HSE06's gaps of GaN and AlN are 8% too narrow, and the other hybrids' 5 to 16% too wide. Oxides' gaps may be further off.", "relaxation_energies": "Missed. 20 were too large by 0.17 eV on average (53% of the measured mean), as an offset and not a factor, and the other hybrids' were larger still. In GaN about 0.07 eV of that comes from how the measured ones are defined. Changes within a host were good to 28%, and those over 0.1 eV had the right sign in 96% of pairs. Ten phonon energies were 37% too low, largely as they leave out the ions beyond the cell.", "light": "Missed. All 16 energies were too low, by 0.45 eV on average (17%; DD-r²SCAN's missed by 12% and HISS's by 11%) and by up to 1.3 in ZnO, though changes over 0.2 eV within a host all had the right sign. Ten widths in GaN were within 11% on average, but their order was unreliable.", "cross_sections": "Missed badly. 30 of 44 got a value. The 16 that release under three times their relaxation energy were off by a median factor of 10, and by up to 10⁵. The other 14 were off by a median factor of about 6,000, and by up to 10¹⁰ or more, nearly all too low, as were all 7 at attractive centres.", "barriers": "Missed. The cross-sections' own had a value for only 11, which missed by 0.02 eV on average, or as much as their size. Of the 16 classical barriers on the curves, 8 were under 0.1 eV, and the rest were 0.12 to 2.3 eV. So a high barrier or a small cross-section here doesn't show that the real capture is slow."}, "known_error": "A random sample, of 69 levels of 25 defects, was repeated in HSE06 in a cell about twice as large, at one k-point. In gaps over 2 eV the levels moved by 0.3% of the gap on average, the relaxation energies by 1.5% of their mean and the barriers by 5% of theirs. In narrower gaps those were 1.3%, 7% and 27%, the last mostly in a few cases. Cross-sections typically moved under twofold, but at worst by over 10⁵ (in Ge). By the later, fuller set of those repeats, about one in nine distances between the minima, and one in seven Huang–Rhys factors, moved by 10% or more. Searching 26 crossings in all coordinates changed their barriers by about 20% of their mean, and lowered 5 by over 0.1 eV. In a small cell, VASP's HSE06 repeated 172 sums of the two relaxation energies to 0.3% of their mean in the wider gaps, and to 0.5% in the narrower. In one more it ended in another electronic state, and was 55% higher. A barrier that rests on an extended curve is rough. Searching 61 defects again, with three times the random moves, found a lower state at 7 of their 183 stable charges (4%).", "definitions": "Q is the mass-weighted distance along the straight line from the higher charge's minimum (x = 0) to the lower's (x = 1). A charge's relaxation energy is its energy at the other's structure above its own minimum. Its phonon energy is from the cell's curvature along Q about that minimum, and its Huang–Rhys factor counts the phonons in its relaxation. A barrier on the curves is the least classical energy at which the two states meet, with the carrier at its band's edge. Tunnelling or a crossing off the line can make a real activation energy far lower, and a repulsive centre's field adds to it. Marcus's is (released − λ)²/4λ, for the mean relaxation energy λ, where the two are within twofold. A capture is inverted if it releases more than the final charge's relaxation energy. Light's energies are vertical ones, between the level and that band's edge. They're given where they lie in the gap and both charges keep the carrier on the defect, and don't show that it glows. A width is at half height, for a Gaussian. It takes one vibration along the line for all those in the cell, and so is narrower than they would give wherever soft and stiff ones both take part. A cross-section is for direct capture by many phonons alone, into one final structure, and is the coefficient over √(3kT/m), with the density-of-states mass. It leaves out capture through excited or hydrogen-like states, other vibrations, Auger capture and light, so a real one can be far larger. The carrier is taken to be in its band, though many oxides trap holes by themselves. A host's atom between the sites, with an empty site beside it, has sometimes just swung aside by about 1 Å, with its bonds whole. A small v is a vacancy.", "notes_with_values_in_HSE06_unless_they_name_another_method": ["In this host HSE06 traps a hole with no defect, about 0.29 eV from its band's edge. So a defect binds one only by as much as its level is deeper than that.", "Some of these results are doubtful; see the notes after them."], "band_gap_eV": {"HSE06": 5.24, "DD-r²SCAN": 6.03, "HISS": 5.89, "r²SCAN": 4.23}, "level_above_valence_band_eV": {"HSE06": 0.1, "DD-r²SCAN": 1.9, "HISS": 0.52, "r²SCAN": -0.48}, "distance_between_the_minima_u½Å": {"HSE06": 2.8, "DD-r²SCAN": 9.11, "HISS": 2.95, "r²SCAN": 0.84}, "longest_move_of_an_atom_Å": {"HSE06": 0.12, "DD-r²SCAN": 1.57, "HISS": 0.11, "r²SCAN": 0.03}, "part_of_each_relaxation_energy_from_ions_beyond_the_cell_eV": 0.31, "states": [{"charge": 1, "net_spin_μB": 0, "structure_in_HSE06": "One N lies on a 6-fold site of O, with 6 La at 2.82 to 2.83 Å and 6 O at 3.02 to 3.15 Å. Only an atom's twelve nearest neighbours are counted, and others may be as near as the last.", "relaxation_energy_eV": {"HSE06": 0.65, "DD-r²SCAN": 2.37, "HISS": 0.82}, "phonon_energy_meV": {"HSE06": 20, "DD-r²SCAN": 48, "HISS": 23}, "Huang_Rhys_factor": {"HSE06": 22.0, "DD-r²SCAN": 48.0, "HISS": 27.0}}, {"charge": 0, "net_spin_μB": 1, "structure_in_HSE06": "One N lies on a 6-fold site of O, with 6 La at 2.76 Å and 6 O at 3.14 to 3.15 Å. Only an atom's twelve nearest neighbours are counted, and others may be as near as the last.", "relaxation_energy_eV": {"HSE06": 0.77, "DD-r²SCAN": 4.01, "HISS": 0.91}, "phonon_energy_meV": {"HSE06": 22, "DD-r²SCAN": 32, "HISS": 24}, "Huang_Rhys_factor": {"HSE06": 26.0, "DD-r²SCAN": 120.0, "HISS": 30.0}}], "electron_capture": {"reaction": "N_O(+1) + e⁻ → N_O(0)", "centre": "attractive", "energy_released_eV": {"HSE06": 5.14, "DD-r²SCAN": 4.13, "HISS": 5.37, "r²SCAN": 4.7}, "barrier_rests_on_an_extended_curve_in": "DD-r²SCAN", "barrier_on_the_curves_eV": {"HSE06": "over 2.5", "DD-r²SCAN": 0.01, "HISS": "over 2.5"}, "Marcus's_barrier_eV": {"HSE06": "over 2.5", "DD-r²SCAN": 0.07, "HISS": "over 2.5"}, "emitted_light_eV": {"HSE06": 4.37, "DD-r²SCAN": 0.11, "HISS": 4.47}, "its_width_at_0_K_eV": {"HSE06": 0.42, "HISS": 0.44}, "doubts_on_the_cross_section": "In HSE06 the capture releases over three times its relaxation energy, where one vibration gives far too little, and other routes usually take over. An attractive centre often captures much faster through its hydrogen-like states.", "direct_multiphonon_cross_section_at_300_K_cm²": {"HSE06": "under 1e-24", "HISS": "under 1e-24"}, "in_HSE06": {"coupling_eV_per_u½Å": 0.0058, "coupling_taken_at": "N_O(+1)", "Sommerfeld_factor_at_300_K": 6.4}}, "hole_capture": {"reaction": "N_O(0) + h⁺ → N_O(+1)", "centre": "neutral", "energy_released_eV": {"HSE06": 0.1, "DD-r²SCAN": 1.9, "HISS": 0.52, "r²SCAN": -0.48}, "barrier_rests_on_an_extended_curve_in": "DD-r²SCAN and HISS", "barrier_on_the_curves_eV": {"HISS": 0.03}, "Marcus's_barrier_eV": {"HSE06": 0.13, "DD-r²SCAN": 0.13, "HISS": 0.03}, "absorbed_light_that_frees_the_carrier_eV": {"HSE06": 0.87, "DD-r²SCAN": 5.92, "HISS": 1.42}, "direct_multiphonon_cross_section_at_300_K_cm²": {"HSE06": 2.4e-17, "HISS": 1.4e-15}, "its_range_among_the_hybrids_in_decades": 1.8, "in_HSE06": {"coupling_eV_per_u½Å": 0.012, "coupling_taken_at": "N_O(+1)", "Sommerfeld_factor_at_300_K": 1.0, "coefficient_at_300_K_cm³_per_s": 1.9e-10, "cross_section_cm²": {"150 K": 2.3e-18, "450 K": 6.6e-17}, "its_activation_energy_near_300_K_eV": 0.08}}, "agreement_between_methods": {"the_level_lies": {"in the gap's lower half": "HSE06, DD-r²SCAN and HISS", "outside the gap": "r²SCAN"}, "the_lower_barrier_on_the_curves_is": {"the hole's": "HSE06 and HISS", "the electron's": "DD-r²SCAN"}, "the_electron's_capture_is": {"inverted": "HSE06, DD-r²SCAN and HISS"}, "the_hole's_capture_is": {"not inverted": "HSE06, DD-r²SCAN and HISS"}, "range_of_λ_among_the_hybrids_as_percent_of_its_mean": 156}, "atoms_in_HSE06": {"orbital_that_takes_the_carrier": "By Löwdin's projections at x = 0.5 and one k-point, which can make like atoms differ, it has 67% on N1 (mostly p), and 3% on the half of the atoms that is furthest from the defect.", "bonds_and_near_distances_that_change_most_Å_from_+1_to_0": ["La7–O1 2.510 → 2.428", "La8–O2 2.508 → 2.428", "La6–N1 2.830 → 2.760", "La10–O4 2.490 → 2.427", "La9–O3 2.488 → 2.427", "La4–N1 2.820 → 2.761"], "columns": "atom | place at x = 0, in Å from the defect's middle | move to x = 1, in Å | moments at x = 0 and 1, in μB | Bader charges likewise", "nearest_atoms": ["N1 | 0.00 0.00 0.00 | 0.00 0.01 0.00 | 0.00 0.77 | -0.94 -1.39", "La1 | -2.06 -1.15 1.55 | 0.06 0.00 -0.02 | 0.00 0.03 | 2.12 2.12", "La2 | 0.04 -2.35 -1.55 | -0.04 0.05 0.02 | 0.00 0.03 | 2.12 2.12", "La3 | 2.05 -1.19 1.53 | -0.06 0.05 -0.01 | 0.00 0.03 | 2.12 2.12", "La4 | 2.05 1.16 -1.55 | -0.06 0.00 0.02 | 0.00 0.03 | 2.12 2.12", "La5 | -0.05 2.36 1.55 | 0.04 -0.05 -0.02 | 0.00 0.03 | 2.12 2.12", "La6 | -2.05 1.20 -1.53 | 0.06 -0.05 0.01 | 0.00 0.03 | 2.12 2.12", "O1 | 1.89 1.10 2.08 | 0.07 0.03 0.10 | 0.00 0.01 | -1.38 -1.40", "O2 | -1.90 -1.09 -2.09 | -0.07 -0.03 -0.10 | 0.00 0.01 | -1.38 -1.40", "O3 | -0.01 -2.21 2.11 | 0.01 -0.05 0.07 | 0.00 0.01 | -1.38 -1.40", "O4 | 0.01 2.22 -2.11 | -0.01 0.05 -0.07 | 0.00 0.01 | -1.38 -1.40", "O5 | 1.96 -1.12 -2.18 | -0.01 0.00 0.00 | 0.00 0.01 | -1.39 -1.40", "O6 | -1.97 1.13 2.18 | 0.01 0.00 0.00 | 0.00 0.01 | -1.39 -1.40", "La7 | 1.95 1.12 4.59 | 0.02 0.02 0.02 | 0.00 0.00 | 2.14 2.13", "La8 | -1.95 -1.11 -4.59 | -0.02 -0.02 -0.02 | 0.00 0.00 | 2.14 2.13", "La9 | -0.01 -2.25 4.60 | 0.00 -0.01 0.01 | 0.00 0.00 | 2.14 2.13", "La10 | 0.00 2.26 -4.60 | 0.00 0.01 -0.01 | 0.00 0.00 | 2.14 2.13"]}, "curves_in_HSE06": {"columns": "x | Q in u½Å | the cell's energy in eV above its own minimum, of N_O(+1) | of N_O(0). Brackets mark a point that the curve leaves out, as one charge's electrons are changing their state there or before it, and a dash one that wasn't obtained.", "points": ["-2.53 | -7.08 | 2.603 | 5.694", "-1.87 | -5.24 | 1.405 | 3.790", "-1.24 | -3.47 | 0.608 | 2.320", "-0.62 | -1.73 | 0.148 | 1.215", "0.00 | 0.00 | 0.000 | 0.465", "0.25 | 0.70 | 0.022 | 0.262", "0.50 | 1.40 | 0.089 | 0.116", "0.75 | 2.10 | 0.197 | 0.029", "1.00 | 2.80 | 0.341 | 0.000", "1.55 | 4.33 | 0.736 | 0.140", "2.13 | 5.97 | (1.341) | 0.602", "2.72 | 7.62 | – | 1.406", "3.33 | 9.32 | – | 2.603"]}, "host_crystal": {"primitive_cell_Å": ["3.9352 0.0000 0.0000", "-1.9676 3.4080 0.0000", "0.0000 0.0000 6.1270"], "supercell_matrix": [[2, 4, 0], [2, -2, 0], [-1, -2, -2]], "nearest_image_Å": 13.6, "means_over_directions_in_r²SCAN": {"optical_permittivity": 4.45, "static_permittivity": 26.2, "mean_longitudinal_optical_phonon_meV": 64}, "masses_of_one_band_and_valley_in_HSE06": {"electron": {"density_of_states": 1.0, "harmonic_mean": 1.0}, "hole": {"density_of_states": 2.3, "harmonic_mean": 1.9}}}, "notes_on_the_results": {"notes_with_values_in_HSE06_unless_they_name_another_method": ["This N_O(+1) lies 1.66 eV above the lowest that was found at that charge, and so is metastable. The level between the two charges' lowest states is at 1.76 eV from the valence band's edge.", "N_O(+1) is never the lowest charge (a negative U), by at least 0.15 eV: +2 and 0 are equal at 1.91 eV from the valence band's edge.", "At its own structure N_O(+1) has a lower electronic state than the one whose values are given: by 1.24 eV in HSE06 (net spin 2 μB), 1.40 eV in HISS (net spin 2 μB) and 0.99 eV in r²SCAN (net spin 2 μB).", "At the other charge's structure N_O(+1) has a lower electronic state than the one whose values are given: by 1.07 eV in HSE06 (net spin 2 μB), 1.45 eV in DD-r²SCAN (net spin 2 μB) and 1.31 eV in HISS (net spin 2 μB).", "In DD-r²SCAN an atom ended over 0.25 Å from its start, so the values are for another structure than HSE06's.", "In DD-r²SCAN and HISS the carrier changes its orbital on the defect between the minima. The curves keep to one orbital, so barriers beyond that change are less sure.", "In DD-r²SCAN an atom moves by over 0.6 Å, so one straight vibration describes the change only roughly.", "In r²SCAN N_O(+1) has a partly filled level, so its values are less sure.", "In r²SCAN the level lies outside the gap, so one of the two charges would give up its carrier to a band.", "In r²SCAN the two states didn't keep one localised orbital and their own minima along the line, so there are no curves.", "With no defect, this host traps two holes in HSE06 as an O–O bond, and this level is little deeper than that, if at all. "]}, "run_times": ["HSE06 relaxation and search for lower electronic states in our DFT code, 4 runs (120 atoms): 22 to 75 s each on one H100.", "HSE06 in our DFT code: both charges' relaxations, the points of both curves, and the searches for lower electronic states (120 atoms): 403 s on one H100.", "HSE06 relaxation of the perfect supercell, and band edges in the primitive cell, in our DFT code (120 atoms): 19 s on one H200.", "HSE06 electron–phonon couplings with the band edges in our DFT code (120 atoms): 97 s on one H100.", "DD-r²SCAN in our DFT code: both charges' relaxations, the points of both curves, and the searches for lower electronic states (120 atoms): 479 s on one H100.", "DD-r²SCAN relaxation of the perfect supercell, and band edges in the primitive cell, in our DFT code (120 atoms): 19 s on one H200.", "HISS in our DFT code: both charges' relaxations, the points of both curves, and the searches for lower electronic states (120 atoms): 457 s on one H100.", "HISS relaxation of the perfect supercell, and band edges in the primitive cell, in our DFT code (120 atoms): 31 s on one H200.", "r²SCAN in our DFT code: both charges' relaxations, the points of both curves, and the searches for lower electronic states (120 atoms): 1,607 s on 32 vCPUs (AMD EPYC 9755).", "r²SCAN relaxation of the perfect supercell, and band edges in the primitive cell, in our DFT code (120 atoms): 18 s on 32 vCPUs (AMD EPYC)."]}